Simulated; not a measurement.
{"material": "amorphous SiO₂/largely crystalline HfO₂ with an oxide layer of 75% Nb and 25% Ge", "family": "dipole layers between amorphous silica and largely crystalline hafnia", "design": {"dopant": "Ge", "codopant": "Nb", "share": 75}, "added_cations_1e14_per_cm2": {"Ge": 1.81, "Nb": 5.44}, "method": "Learned potentials made this structure. NEP89 quenched the two films, and PET-MAD relaxed them, and then, with every mass set to 25 u, melted the middle of the stack at 5000 K, held it at 3200 K for 4.5 ps, cooled it to 1400 K in 9 ps and then to 100 K, and relaxed it. r²SCAN at 500 eV (PAW, Γ point, dipole correction) then relaxed it for up to 12 steps, towards 0.12 eV/Å. Atoms tagged 0 stayed where the potentials put them, and those tagged 2 moved as one body. The undoped stacks' and crystalline oxides' values were calculated beforehand in the DFT code, with the same PAW files. A threshold shift is the vacuum step of a blank, which is the same stack with a layer of HfO₂, less this stack's.", "check_against_measurements": "This method missed its check: for six elements, differences between mean shifts were 0.32 V off, where 0.25 was allowed and predicting no change gives 0.44. That supports a large change's direction, and not its size. The other quantities are unchecked. No measured shift was compared for Ge. No measured shift was compared for Nb.", "limits": "There is no silicon channel, gate metal or fixed charge, and the layer was put at the interface by hand. The potentials have no explicit long-range electrostatics. PET-MAD's energies favour large dipoles more than r²SCAN's do, so it probably exaggerates differences between layers. The slab's free faces can set its gap. The melt's height is fixed by an assumed volume for each oxide, which the added thickness mostly repeats.", "note": "This is one small glass. Its step scatters from glass to glass by 0.6 to 1.2 V, depending on the layer, so only the mean of many is a prediction. A state's shares are as the DFT code divides it among the atoms, and another division would give other shares.", "zero_of_the_shifts": "The blank only adds HfO₂ to HfO₂, which should shift nothing, yet its vacuum step lies 0.26 ± 0.05 V from that of the stack with no layer, for an unknown cause. So the zero of these shifts is unsure by about that much, and those from the blank were mostly more negative than the measured ones. This layer's mean shift is negative from the blank and positive from the stack with no layer, so the calculation doesn't show which way it moves a threshold.", "threshold_shift_of_all_cells_V": {"mean": -0.16, "standard_error": 0.061, "cells": 126, "mean_from_the_stack_with_no_layer": 0.1}, "r2SCAN": {"vacuum_step_hafnia_less_silica_eV": -1.445, "slab_gap_eV": 3.535, "highest_filled_state_shares": {"Si": 0.0, "O": 0.96, "Hf": 0.04, "Nb": 0.0, "Ge": 0.0}, "lowest_empty_state_shares": {"Si": 0.01, "O": 0.33, "Hf": 0.04, "Nb": 0.63, "Ge": 0.0}, "threshold_shift_V": -0.035, "largest_force_left_eV_per_angstrom": 0.112, "dopants": {"Ge": {"effective_coordination_number": 3.97, "oxygen_bond_angstrom": 1.764, "share_of_its_oxygens_on_Si": 0.5, "share_of_its_oxygens_on_Hf": 0.5}, "Nb": {"effective_coordination_number": 4.88, "oxygen_bond_angstrom": 1.93, "share_of_its_oxygens_on_Si": 0.32, "share_of_its_oxygens_on_Hf": 0.64}}, "Si_O_Si_bridges": 38, "oxygens_on_one_Si": 20, "O_O_bonds": 0}, "structure_from_the_learned_potentials": {"cell_angstrom": [10.5, 10.5, 30.0], "elements": "Si O Si O O O O O O Si O O Si O O O Si O O O Si O O O Si O O O O O Si O Si Si Si Si Si Si O O O O O Si Si O O O Si O O Si O Si Si O O Si O Si O O O O Si O O O O O Si O O Hf O O O O O O O O Hf Hf O Hf O O Hf O O O O O O O O O Hf Hf Hf Hf Hf Hf Hf O Hf O O O O O Hf Hf Hf Hf O O O Hf O O O Hf O O O Hf O O O O O Hf Hf O O O O Hf O Hf O O O O Nb O O O O O Nb Nb O Nb O O O O O Nb O O Nb O O O Ge O Ge", "tags": "001010011000010001111111000001010000111000110110110101100110010001101110211221221112112121212112221212111221111211212211222211222212122112121221111111111111111111111111111", "positions_angstrom": [[4.132, 8.754, 6.094], [2.688, 8.373, 5.392], [9.342, 9.321, 12.409], [7.721, 10.191, 6.455], [10.412, 8.289, 11.711], [3.812, 10.216, 6.701], [1.936, 1.716, 6.212], [0.066, 1.54, 16.934], [4.25, 8.687, 12.326], [5.612, 3.394, 6.805], [0.353, 2.418, 8.302], [10.269, 0.332, 6.808], [8.254, 7.881, 8.629], [9.573, 2.819, 10.45], [8.756, 3.938, 8.064], [3.432, 5.638, 8.512], [9.342, 2.672, 8.895], [2.079, 1.733, 11.082], [6.227, 6.771, 11.931], [4.471, 2.424, 10.438], [4.359, 8.943, 10.729], [5.938, 8.879, 10.383], [1.027, 3.712, 12.905], [1.37, 6.535, 10.236], [0.407, 1.832, 6.763], [3.043, 1.366, 8.481], [9.001, 9.326, 8.612], [4.945, 4.82, 6.382], [0.233, 7.231, 5.713], [3.789, 8.815, 14.868], [9.237, 6.753, 6.152], [3.57, 7.837, 9.902], [8.638, 3.799, 6.437], [2.546, 6.866, 9.137], [3.883, 5.871, 6.957], [1.753, 7.31, 6.239], [0.588, 6.756, 11.668], [6.285, 0.57, 15.12], [3.802, 10.388, 10.396], [9.83, 2.774, 5.936], [2.514, 5.866, 6.062], [5.71, 3.415, 8.41], [8.844, 3.173, 12.865], [1.364, 0.862, 16.198], [7.04, 8.724, 6.236], [7.828, 8.82, 12.198], [9.317, 0.429, 11.995], [8.46, 1.379, 8.417], [5.886, 3.06, 10.034], [1.247, 1.465, 14.696], [4.424, 7.41, 6.982], [6.982, 7.932, 11.168], [5.634, 8.903, 5.431], [5.627, 5.295, 12.091], [9.995, 4.351, 12.951], [9.16, 6.843, 7.775], [8.917, 5.226, 5.724], [3.299, 1.374, 10.073], [8.005, 7.302, 10.084], [3.354, 1.25, 6.913], [6.888, 8.104, 7.757], [9.945, 5.574, 11.847], [7.098, 3.296, 6.14], [4.581, 2.198, 6.401], [8.854, 0.055, 7.567], [7.285, 4.646, 16.28], [4.024, 5.279, 12.073], [1.863, 7.658, 7.859], [7.012, 1.999, 10.697], [3.439, 3.006, 13.524], [4.081, 9.71, 13.555], [8.114, 7.74, 5.489], [9.092, 1.57, 24.554], [0.298, 5.489, 16.035], [7.138, 6.626, 18.849], [6.284, 1.568, 24.604], [9.093, 5.072, 24.552], [7.071, 8.606, 21.02], [1.354, 3.319, 22.792], [3.849, 8.569, 24.555], [8.759, 10.245, 19.88], [7.355, 3.707, 18.736], [6.195, 6.763, 20.482], [10.388, 10.317, 24.181], [1.739, 1.484, 21.019], [0.573, 8.376, 17.674], [3.844, 1.575, 24.55], [2.082, 5.219, 20.969], [7.721, 1.57, 23.081], [7.763, 1.338, 17.757], [3.885, 6.818, 22.595], [5.339, 0.792, 16.458], [9.099, 8.571, 24.555], [1.973, 4.349, 15.652], [5.469, 7.068, 16.549], [3.841, 5.072, 24.556], [6.282, 5.068, 24.605], [3.878, 3.326, 22.595], [2.797, 5.06, 13.577], [5.138, 6.819, 24.181], [0.258, 0.001, 20.816], [2.472, 5.07, 23.079], [6.196, 3.335, 20.258], [8.68, 5.348, 18.964], [0.485, 6.747, 20.666], [6.604, 3.32, 22.792], [10.39, 6.819, 24.176], [4.389, 7.366, 19.845], [9.848, 4.999, 14.421], [7.02, 1.512, 20.946], [4.894, 4.901, 20.269], [9.13, 3.318, 22.598], [3.157, 3.625, 17.072], [0.967, 3.274, 20.336], [7.72, 5.07, 23.081], [6.545, 2.847, 16.936], [9.132, 10.318, 22.597], [1.034, 5.07, 24.602], [9.252, 9.48, 17.187], [4.345, 0.403, 18.042], [1.033, 1.568, 24.608], [6.29, 8.571, 24.606], [6.607, 10.318, 22.789], [5.133, 3.32, 24.179], [0.852, 8.641, 21.21], [5.034, 2.442, 18.605], [6.608, 6.821, 22.794], [5.14, 10.318, 24.179], [1.357, 10.32, 22.793], [3.883, 10.316, 22.598], [5.672, 10.24, 19.326], [9.133, 6.821, 22.595], [7.218, 9.797, 15.458], [2.476, 8.57, 23.081], [2.47, 1.57, 23.082], [0.651, 10.011, 18.934], [7.385, 5.038, 20.942], [1.36, 6.821, 22.787], [10.095, 4.839, 20.374], [10.384, 3.318, 24.181], [10.127, 1.913, 19.646], [7.725, 8.57, 23.082], [1.04, 8.568, 24.604], [9.782, 7.181, 19.134], [4.925, 3.846, 16.17], [7.032, 1.977, 15.129], [9.394, 0.706, 18.148], [2.89, 0.208, 13.18], [6.151, 4.88, 13.588], [1.792, 7.084, 19.15], [2.217, 3.71, 18.878], [2.712, 1.506, 17.002], [8.546, 8.47, 15.461], [3.685, 7.62, 16.307], [4.006, 6.042, 14.85], [3.33, 5.899, 19.503], [9.566, 9.14, 14.03], [7.466, 7.068, 14.925], [1.589, 6.512, 12.932], [3.689, 9.038, 17.582], [3.602, 5.6, 17.701], [2.098, 1.942, 13.03], [9.904, 4.71, 17.531], [1.32, 9.771, 16.343], [6.057, 5.64, 15.341], [9.834, 7.287, 16.322], [1.803, 7.056, 16.465], [6.186, 4.423, 10.846], [7.048, 10.286, 20.372], [5.391, 0.144, 13.841], [8.547, 2.002, 11.595]]}, "structure_after_r2SCAN": {"cell_angstrom": [10.5, 10.5, 30.0], "elements": "Si O Si O O O O O O Si O O Si O O O Si O O O Si O O O Si O O O O O Si O Si Si Si Si Si Si O O O O O Si Si O O O Si O O Si O Si Si O O Si O Si O O O O Si O O O O O Si O O Hf O O O O O O O O Hf Hf O Hf O O Hf O O O O O O O O O Hf Hf Hf Hf Hf Hf Hf O Hf O O O O O Hf Hf Hf Hf O O O Hf O O O Hf O O O Hf O O O O O Hf Hf O O O O Hf O Hf O O O O Nb O O O O O Nb Nb O Nb O O O O O Nb O O Nb O O O Ge O Ge", "tags": "001010011000010001111111000001010000111000110110110101100110010001101110211221221112112121212112221212111221111211212211222211222212122112121221111111111111111111111111111", "positions_angstrom": [[4.132, 8.754, 6.094], [2.688, 8.373, 5.392], [9.197, 9.349, 12.365], [7.721, 10.191, 6.455], [10.272, 8.339, 11.648], [3.812, 10.216, 6.701], [1.936, 1.716, 6.212], [-0.496, 1.702, 16.728], [4.083, 8.76, 12.335], [5.612, 3.394, 6.805], [0.353, 2.418, 8.302], [10.269, 0.332, 6.808], [8.254, 7.881, 8.629], [9.529, 2.814, 10.455], [8.756, 3.938, 8.064], [3.432, 5.638, 8.512], [9.342, 2.672, 8.895], [1.938, 1.855, 10.986], [5.996, 6.819, 11.795], [4.386, 2.448, 10.444], [4.257, 9.0, 10.738], [5.839, 8.994, 10.386], [0.778, 3.806, 12.819], [1.322, 6.58, 10.209], [0.407, 1.832, 6.763], [3.043, 1.366, 8.481], [9.001, 9.326, 8.612], [4.945, 4.82, 6.382], [0.233, 7.231, 5.713], [3.484, 9.044, 14.836], [9.237, 6.753, 6.152], [3.555, 7.846, 9.899], [8.638, 3.799, 6.437], [2.546, 6.866, 9.137], [3.883, 5.871, 6.957], [1.753, 7.31, 6.239], [0.439, 6.806, 11.578], [5.867, 0.833, 14.972], [3.632, 10.424, 10.437], [9.83, 2.774, 5.936], [2.514, 5.866, 6.062], [5.71, 3.415, 8.41], [8.626, 3.248, 12.781], [0.841, 1.051, 16.041], [7.04, 8.724, 6.236], [7.692, 8.797, 12.196], [9.168, 0.447, 11.927], [8.46, 1.379, 8.417], [5.796, 3.083, 10.034], [0.794, 1.577, 14.518], [4.424, 7.41, 6.982], [6.846, 7.966, 11.116], [5.634, 8.903, 5.431], [5.412, 5.352, 12.076], [9.754, 4.454, 12.824], [9.16, 6.843, 7.775], [8.917, 5.226, 5.724], [3.204, 1.421, 10.071], [7.912, 7.334, 10.076], [3.354, 1.25, 6.913], [6.888, 8.104, 7.757], [9.772, 5.637, 11.678], [7.098, 3.296, 6.14], [4.581, 2.198, 6.401], [8.854, 0.055, 7.567], [6.873, 4.97, 16.48], [3.81, 5.282, 12.054], [1.863, 7.658, 7.859], [6.927, 2.014, 10.629], [3.147, 3.02, 13.529], [3.775, 9.857, 13.468], [8.114, 7.74, 5.489], [8.148, 1.763, 24.503], [-0.055, 5.686, 15.86], [6.467, 6.763, 18.766], [5.339, 1.76, 24.554], [8.149, 5.265, 24.501], [6.334, 8.821, 20.919], [0.409, 3.512, 22.742], [2.904, 8.761, 24.504], [8.098, 10.452, 19.745], [6.8, 3.844, 18.764], [5.517, 6.953, 20.372], [9.443, 10.51, 24.13], [0.895, 1.699, 20.959], [0.07, 8.568, 17.553], [2.899, 1.768, 24.499], [1.269, 5.409, 20.879], [6.776, 1.762, 23.031], [7.193, 1.515, 17.602], [2.94, 7.011, 22.545], [4.852, 0.825, 16.267], [8.155, 8.763, 24.504], [1.627, 4.508, 15.571], [4.987, 7.255, 16.582], [2.896, 5.265, 24.505], [5.338, 5.261, 24.555], [2.934, 3.518, 22.545], [2.55, 5.102, 13.551], [4.193, 7.012, 24.13], [-0.496, 0.159, 20.712], [1.528, 5.263, 23.029], [5.56, 3.563, 20.237], [8.072, 5.541, 18.553], [-0.291, 6.924, 20.513], [5.659, 3.512, 22.741], [9.446, 7.012, 24.126], [3.678, 7.522, 19.808], [9.51, 5.17, 14.247], [6.268, 1.675, 20.868], [4.139, 5.009, 20.155], [8.185, 3.511, 22.547], [2.757, 3.792, 17.084], [0.252, 3.496, 20.178], [6.776, 5.262, 23.03], [6.042, 3.106, 16.894], [8.188, 10.51, 22.546], [0.089, 5.262, 24.552], [8.726, 9.629, 17.052], [3.782, 0.556, 17.809], [0.089, 1.761, 24.558], [5.345, 8.763, 24.556], [5.662, 10.511, 22.738], [4.188, 3.512, 24.128], [0.151, 8.816, 21.086], [4.395, 2.679, 18.331], [5.664, 7.013, 22.744], [4.196, 10.51, 24.129], [0.412, 10.512, 22.742], [2.939, 10.509, 22.547], [5.084, 10.45, 19.118], [8.189, 7.013, 22.544], [6.951, 10.144, 15.156], [1.531, 8.763, 23.03], [1.525, 1.762, 23.031], [0.002, 10.211, 18.84], [6.541, 5.221, 20.951], [0.415, 7.014, 22.736], [9.314, 5.009, 20.131], [9.439, 3.511, 24.13], [9.448, 2.144, 19.413], [6.781, 8.762, 23.032], [0.096, 8.76, 24.553], [9.074, 7.37, 18.971], [4.491, 4.162, 16.092], [6.484, 2.3, 15.069], [8.845, 0.922, 17.985], [2.504, 0.243, 13.076], [5.874, 5.087, 13.635], [1.086, 7.26, 19.042], [1.62, 3.899, 18.806], [2.171, 1.697, 16.856], [8.164, 8.721, 15.335], [3.222, 7.803, 16.216], [3.658, 6.283, 14.762], [2.626, 6.052, 19.455], [9.383, 9.232, 13.988], [6.986, 7.335, 14.922], [1.36, 6.551, 12.899], [3.073, 9.184, 17.515], [3.006, 5.797, 17.654], [1.807, 2.017, 12.926], [9.541, 4.906, 17.349], [0.808, 9.964, 16.253], [5.648, 5.9, 15.356], [9.387, 7.446, 16.202], [1.349, 7.266, 16.317], [6.047, 4.415, 10.915], [6.398, 10.482, 20.226], [5.017, 0.396, 13.665], [8.425, 2.025, 11.547]]}, "run_times": ["melt and quench of 2 cells with the learned potential PET-MAD, 64 runs (171 atoms): 3,231 to 6,951 s each on 4 vCPUs (AMD EPYC).", "r²SCAN relaxation, 127 runs (171 atoms): 97 to 907 s each on 16 vCPUs (AMD EPYC, Intel Xeon).", "HSE06 single point, 4 runs (171 atoms): 388 to 1,281 s each on 16 vCPUs (AMD EPYC, Intel Xeon)."]}